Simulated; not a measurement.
{"formula": "HgF2", "space_group": "Fm-3m", "property": "relaxed structure and ground state", "method": {"name": "B3LYP", "program": "dft", "in_general": "The crystal is relaxed with density functional theory in a plane-wave PAW code, using B3LYP, a hybrid functional that was fitted to molecules, with a fifth of exact exchange, with spin. DFT starts from a learned potential's guess (PET-MAD or PET-OMat) where that lies near the starting structure, and from the starting structure too where the guess goes far. A few collinear magnetic orders are tried wherever a moment survives, and the relaxation keeps the starting symmetry unless such an order lowers it. All this is at 0 K, for perfectly ordered crystals, without zero-point energy, spin–orbit coupling, a Hubbard U or long-range dispersion forces. Here r²SCAN relaxes each crystal first and searches its magnetic orders. B3LYP then relaxes it again on a coarser k-mesh, and its energy is corrected to the usual mesh by the change that r²SCAN shows between the two. In HSE06, where we tested it, that leaves an error of about 2 meV per atom in an insulator, and up to 20 in a metal. Where both functionals give a crystal no moments and a gap of over 0.15 eV, and r²SCAN shows that the coarser mesh displaces its structure, that is corrected in the same way."}, "values": {"volume_Å3_per_atom": 14.79, "density_g_per_cm3": 8.93, "formation_energy_eV_per_atom": -1.468, "band_gap_eV": 3.06, "least_direct_gap_eV": 3.06, "magnetic_order": "none"}, "structure": {"cell": {"a": 5.62}, "sites": [["Hg", "4a", 0, 0, 0], ["F", "8c", 0.25, 0.25, 0.25]], "relaxed_in": "B3LYP", "starting_structure": "a measured one from the Crystallography Open Database", "before_relaxation": {"space_group": "Fm-3m", "cell": {"a": 5.54}, "sites": [["Hg", "4a", 0, 0, 0], ["F", "8c", 0.25, 0.25, 0.25]]}}, "measured": ["Measured at an unlisted temperature: a = 5.540 Å (Ebert and Woitinek, Zeitschrift für anorganische und allgemeine Chemie, 1933; COD 1010580). Cells that old were often given in kX units, and so may be 0.2% too short. The relaxed volume is 4.4% larger."], "notes_on_the_results": {"notes": ["Relaxed HgF₂: space group Fm-3m, 3 atoms in the primitive cell, 14.79 Å³ per atom, 8.93 g/cm³", "Neighbours: Hg has 8 F at 2.43 Å [HgF₈ cube]. F has 4 Hg at 2.43 Å. The shortest Hg–Hg distance is 3.97 Å.", "Formation energy: −1.468 eV per atom, from solid Hg (space group R-3m) and F₂ molecules.", "Magnetism: no moments.", "r²SCAN had relaxed the crystal to 14.23 Å³ per atom.", "Band gap (B3LYP): 3.06 eV, direct, at Γ. On this structure r²SCAN's gap is 1.49 eV, and direct."]}, "run_times": {"this_calculation": ["r²SCAN single point, 3 runs (3 atoms): from 1 s (5×5×5 k-mesh) to 2 s (1,024 k-points) on 4 vCPUs (AMD EPYC), summing to 5 s.", "r²SCAN relaxation, 2 runs (3 atoms): 3 s (1,024 k-points, 2 steps) and 4 s (6×6×6 k-mesh, 4 steps) on 4 vCPUs.", "B3LYP relaxation (3 atoms, 5×5×5 k-mesh, 5 steps): 10 s on 16 vCPUs (AMD EPYC).", "r²SCAN single point with band energies, 2 runs (3 atoms, 6×6×6 k-mesh): 2 s (bands at 68 k-points) and 3 s (bands at 2 k-points) on 4 vCPUs.", "B3LYP single point with band energies (3 atoms, 7×7×7 k-mesh, bands at 3 k-points): 14 s on 16 vCPUs (AMD EPYC).", "Together these used 7.5 vCPU-minutes."]}}